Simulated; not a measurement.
{"formula": "K5Li2EuF10", "space_group": "Pnma", "property": "band gap", "method": {"name": "HSE06, without phonons or spin–orbit coupling", "program": "dft", "known_error": "We have no test on trivalent europium, whose empty 4f level may set the gap, and in our tests on three chalcogenides of divalent europium, whose gaps start from 4f levels, HSE06 was 1 to 1.5 eV narrower than the measured gap."}, "notes": ["HSE06 with spin–orbit coupling isn't set up here for magnets.", "Spin–orbit coupling, which is left out, splits a partly filled f shell, and may change this gap markedly.", "The remaining notes are on the crystal's structure and ground state.", "r²SCAN puts Eu's filled 4f levels too high, which narrows the gap of a compound of divalent Eu or closes it, and its volume can be 5% too small. It also binds trivalent Eu too weakly, by about 0.6 eV for each Eu atom beyond its usual error, in our test against measurement.", "r²SCAN can choose the wrong magnetic order, or give one to a crystal that really has none."], "caution": "The crystal's structure or ground state is in some doubt; see the notes after the results.", "structure": {"cell": {"a": 20.379, "b": 7.722, "c": 6.827}, "sites": [["K", "4c", 0.1378, 0.25, 0.064], ["K", "8d", 0.0431, 0.5218, 0.7471], ["K", "8d", 0.2171, 0.025, 0.5708], ["Li", "4c", 0.0778, 0.25, 0.4713], ["Li", "4c", 0.3269, 0.25, 0.3421], ["Eu", "4c", 0.3929, 0.25, 0.7613], ["F", "4c", 0.1269, 0.25, 0.6887], ["F", "4c", 0.2402, 0.25, 0.2898], ["F", "4c", 0.2819, 0.25, 0.8031], ["F", "4c", 0.3684, 0.25, 0.1038], ["F", "4c", 0.4805, 0.25, 0.5428], ["F", "4c", 0.4913, 0.25, 0.9519], ["F", "8d", 0.0901, 0.0381, 0.3472], ["F", "8d", 0.1469, 0.5747, -0.0012]], "relaxed_in": "r²SCAN", "starting_structure": "a measured one from the Crystallography Open Database"}, "values": {"band_gap_eV": 5.1, "gap_type": "direct", "valence_top_at": "Γ", "conduction_bottom_at": "Γ", "least_direct_gap_eV": 5.1, "band_gap_with_spin_orbit_eV": null}, "ground_state": {"method": "r²SCAN", "program": "dft", "energy_above_hull_meV_per_atom": 0, "band_gap_eV": 1.02, "magnetic_order": "ferromagnetic", "kind_of_order_is_decided_in_this_method": false}, "notes_on_the_results": {"notes": ["Both edges belong to the majority spin.", "The remaining notes are on the crystal's structure and ground state.", "Its Eu has a moment of about 6 μB, which marks it as trivalent, or nearly so. The real trivalent ion has no moment in its ground state, since its orbital moment, which is left out here, cancels its spin. r²SCAN also puts its one empty majority-spin 4f level at or just above the Fermi level, which closes any real gap or makes it far too narrow.", "The magnetic order is undecided, since the lowest states are too close to rank with confidence."]}, "run_times": {"this_property": ["HSE06 single point (72 atoms, 9 k-points, spin-polarised): 4.5 min on 32 vCPUs (Intel Xeon)."]}}